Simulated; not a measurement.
{"formula": "Mg2OSe", "space_group": "Pmmn", "property": "relaxed structure and formation energy", "method": {"name": "r²SCAN", "program": "dft", "known_error": "On compounds other than oxides and halides in our tests, it missed measured formation enthalpies by 0.06 eV per atom and volumes by 1.6% on average. Its competing phases and elements may have used any of our builds. Put on one zero, their energies agreed within 0.13 meV per atom in nine of ten, but about one magnetic run in fifty ended in another state."}, "notes": ["A learned potential took the relaxation's first steps, and DFT finished it. No distortion of lower symmetry was looked for, except any that an order of spins or orbitals brings, so the crystal may be unstable against one.", "The hull is built from a list of measured and predicted phases of these elements, in the same method. Most of those were relaxed by a learned potential and then loosely by DFT, which in a few left the potential's cell as it was.", "A label such as Mg1 counts that element's sites, in the structure's order.", "The formation energy is relative to hcp Mg, O₂ molecules and trigonal Se.", "Our list of phases has no other structure of this formula, so none was compared.", "The gap in r²SCAN is typically 20 to 30% too narrow, by our tests."], "structure": {"origin_choice": 2, "cell": {"a": 3.684, "b": 4.047, "c": 8.092}, "sites": [["Mg", "2a", 0.25, 0.25, 0.1697], ["Mg", "2b", 0.25, 0.75, 0.4538], ["O", "2a", 0.25, 0.25, 0.4237], ["Se", "2a", 0.25, 0.25, 0.8339]], "relaxed_in": "r²SCAN", "before_relaxation": {"source": "a calculated one from the Alexandria database", "space_group": "Pmmn", "origin_choice": 2, "cell": {"a": 3.715, "b": 4.092, "c": 8.151}, "sites": [["Mg", "2a", 0.25, 0.25, 0.1691], ["Mg", "2b", 0.25, 0.75, 0.4533], ["O", "2a", 0.25, 0.25, 0.4236], ["Se", "2a", 0.25, 0.25, 0.8348]]}}, "values": {"formation_energy_eV_per_atom": -2.152, "energy_above_hull_meV_per_atom": 71, "cohesive_energy_eV_per_atom": 4.35, "band_gap_eV": 3.35, "gap_is_direct": false, "least_direct_gap_eV": 3.39, "density_g_per_cm3": 3.95, "volume_Å3_per_atom": 15.08, "magnetic_order": "none", "dimensions_of_bonding": 3, "is_polar": false, "nearest_neighbours_Å": {"Mg–O": 2.04, "Mg–Se": 2.72}, "neighbours": {"Mg1": "1 O at 2.06 Å and 5 Se (1 at 2.72 and 4 at 2.74 Å) [MgOSe₅ octahedron, angles 85 to 95°]", "Mg2": "4 O (2 at 2.04 and 2 at 2.09 Å), 4 Mg at 2.84 Å and 2 Se at 2.97 Å [MgO₄Se₂ octahedron, angles 77 to 123°]", "O": "5 Mg (2 at 2.04, 1 at 2.06 and 2 at 2.09 Å)", "Se": "7 Mg (1 at 2.72, 4 at 2.74 and 2 at 2.97 Å)"}, "lowest_mixture_of_other_formulas": [{"formula": "MgO", "space_group": "Fm-3m", "share_of_atoms": 0.5, "formation_energy_eV_per_atom": -2.973, "structure_is_from": "the Materials Project"}, {"formula": "MgSe", "space_group": "P6_3mc", "share_of_atoms": 0.5, "formation_energy_eV_per_atom": -1.473, "structure_is_from": "the Materials Project"}], "energy_above_that_mixture_meV_per_atom": 71}, "notes_on_the_results": {"notes": ["Through its 1 O and 5 Se, Mg1 shares faces with 2 Mg, edges with 8 Mg, and corners with 12 Mg (Mg–O/Se–Mg 114 to 179°). Through its 4 O and 2 Se, Mg2 shares faces with 2 Mg, edges with 6 Mg, and corners with 10 Mg (Mg–O/Se–Mg 114 to 166°).", "The MgSe in the mixture lies 11 meV per atom below a measured form, which is in space group Fm-3m (COD 9008673).", "The relaxed crystal is itself among the listed phases, one from Alexandria.", "No moments survive from a start with parallel spins.", "The band gap is indirect, from the zone-boundary point k = (0, 0, 0.5) to Γ. The least direct gap lies at Γ. Here k is in the reciprocal axes of the conventional cell."]}, "run_times": {"relaxation_and_ground_state": ["The learned potential PET-MAD, first guess at the structure, which DFT may not use (8 atoms): 14 s on 4 vCPUs (AMD EPYC).", "r²SCAN single point, 2 runs (8 atoms): 9 s (320 k-points) and 10 s (72 k-points, spin-polarised) on 4 vCPUs (Intel Xeon 6975P-C).", "r²SCAN relaxation (8 atoms, 72 k-points, 5 steps): 5 s on 4 vCPUs (AMD EPYC 9R45).", "r²SCAN single point with band energies, 2 runs (8 atoms, 72 k-points): 6 s (bands at 15 k-points) and 11 s (bands at 120 k-points) on 4 vCPUs (Intel Xeon Platinum 8488C).", "Together these used 3.7 vCPU-minutes."]}}